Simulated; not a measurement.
{"formula": "Ti5V5Si6", "space_group": "Amm2", "property": "relaxed structure and formation energy", "method": {"name": "r²SCAN", "program": "dft", "known_error": "On magnetic metals in our tests, it missed measured formation enthalpies by 0.08 eV per atom and volumes by 2% on average. Its competing phases and elements may have used any of our builds. Put on one zero, their energies agreed within 0.13 meV per atom in nine of ten, but about one magnetic run in fifty ended in another state."}, "notes": ["A learned potential took the relaxation's first steps, and DFT finished it. No distortion of lower symmetry was looked for, except any that an order of spins or orbitals brings, so the crystal may be unstable against one.", "The hull is built from a list of measured and predicted phases of these elements, in the same method. Most of those were relaxed by a learned potential and then loosely by DFT, which in a few left the potential's cell as it was.", "In our tests the cohesive energies of 22 transition metals missed by 0.4 eV per atom on average, and a compound carries its elements' errors in proportion.", "The states at the Fermi level are averaged over about 0.1 eV.", "A label such as Ti1 counts that element's sites, in the structure's order.", "The formation energy is relative to ω-Ti (lower in r²SCAN than its usual form), bcc V and diamond Si.", "Our list of phases has no other structure of this formula, so none was compared.", "r²SCAN can give a metal moments that are too large, or that the real one lacks, and can choose the wrong order."], "caution": "Some of these results are doubtful; see the notes after them.", "values": {"formation_energy_eV_per_atom": -0.758, "energy_above_hull_meV_per_atom": 12, "cohesive_energy_eV_per_atom": 5.43, "band_gap_eV": 0.0, "states_at_fermi_level_per_eV_per_atom": 0.59, "unenhanced_sommerfeld_coefficient_mJ_per_K2_per_mol_of_atoms": 1.39, "density_g_per_cm3": 4.9, "volume_Å3_per_atom": 14.05, "magnetic_order": "antiferromagnetic", "kind_of_order_is_decided_in_this_method": false, "net_moment_μB_per_formula_unit": 0.0, "dimensions_of_bonding": 3, "is_polar": true, "nearest_neighbours_Å": {"V–V": 2.45, "V–Si": 2.5, "Ti–Si": 2.53}, "neighbours": {"Ti1": "5 Si (2 at 2.53, 1 at 2.56 and 2 at 2.67 Å), 4 V at 3.02 Å and 6 Ti (4 at 3.04 and 2 at 3.13 Å)", "Ti2": "5 Si at 2.53 to 2.71 Å, 4 Ti (1 at 2.97, 2 at 3.02 and 1 at 3.13 Å) and 6 V (4 at 3.05 and 2 at 3.13 Å)", "Ti3": "5 Si at 2.55 to 2.71 Å, 5 Ti (1 at 3.00, 2 at 3.02 and 2 at 3.04 Å) and 5 V (2 at 3.04, 2 at 3.11 and 1 at 3.18 Å)", "V1": "5 Si (3 at 2.50 and 2 at 2.65 Å), 4 V at 3.00 Å and 6 Ti (4 at 3.05 and 2 at 3.18 Å)", "V2": "3 V (2 at 2.45 and 1 at 3.00 Å), 6 Si (2 at 2.53, 1 at 2.54 and 3 at 2.55 Å) and 5 Ti at 3.02 to 3.13 Å", "Si1": "3 Ti (2 at 2.53 and 1 at 2.56 Å), 6 V (4 at 2.54 and 2 at 2.65 Å) and 2 Si at 2.87 Å", "Si2 and Si4": "5 V at 2.50 to 2.55 Å, 4 Ti at 2.55 to 2.71 Å and 2 Si at 2.85 to 2.87 Å", "Si3": "5 Ti at 2.53 to 2.71 Å, 4 V (2 at 2.53 and 2 at 2.55 Å) and 2 Si at 2.85 Å"}, "lowest_mixture_of_other_formulas": [{"formula": "Ti3V2Si3", "space_group": "P6_3/mcm", "share_of_atoms": 0.833, "formation_energy_eV_per_atom": -0.799, "structure_is_from": "the Materials Project"}, {"formula": "V5Si3", "space_group": "I4/mcm", "share_of_atoms": 0.167, "formation_energy_eV_per_atom": -0.622, "structure_is_from": "the Materials Project"}], "energy_above_that_mixture_meV_per_atom": 12}, "structure": {"cell": {"a": 4.896, "b": 12.458, "c": 7.369}, "sites": [["Ti", "2a", 0, 0, 0], ["Ti", "4d", 0, 0.1192, 0.3739], ["Ti", "4e", 0.5, 0.1205, 0.135], ["V", "2b", 0.5, 0, 0.5157], ["V", "8f", 0.2499, 0.1677, 0.7561], ["Si", "2a", 0, 0, 0.6526], ["Si", "2b", 0.5, 0, 0.8555], ["Si", "4d", 0, 0.2004, 0.0545], ["Si", "4e", 0.5, 0.1977, 0.4564]], "relaxed_in": "r²SCAN", "before_relaxation": {"source": "a calculated one from the Alexandria database", "space_group": "Amm2", "cell": {"a": 4.92, "b": 12.507, "c": 7.384}, "sites": [["Ti", "2a", 0, 0, 0], ["Ti", "4d", 0, 0.1189, 0.3721], ["Ti", "4e", 0.5, 0.1207, 0.1334], ["V", "2b", 0.5, 0, 0.514], ["V", "8f", 0.25, 0.1674, 0.7538], ["Si", "2a", 0, 0, 0.6506], ["Si", "2b", 0.5, 0, 0.8541], ["Si", "4d", 0, 0.2003, 0.0527], ["Si", "4e", 0.5, 0.1975, 0.454]]}}, "notes_on_the_results": {"notes": ["The relaxed crystal is itself among the listed phases, one from Alexandria.", "The magnetic order is undecided, since the lowest states are too close to rank with confidence."]}, "run_times": {"relaxation_and_ground_state": ["The learned potential PET-OMat, first guess at the structure, which DFT may not use (16 atoms): 12 s on 4 vCPUs (AMD EPYC).", "r²SCAN single point, 2 runs (16 atoms): 19 s (175 k-points, light settings) and 33 s (54 k-points, spin-polarised) on 4 vCPUs (AMD EPYC).", "r²SCAN single point, 16 runs (spin-polarised): from 8 s (16 atoms, 168 k-points, light settings) to 76 s (32 atoms, 210 k-points) on 16 vCPUs (AMD EPYC), summing to 7.8 min.", "r²SCAN relaxation (16 atoms, 168 k-points, spin-polarised, 5 steps): 30 s on 16 vCPUs (AMD EPYC).", "r²SCAN single point with band energies (32 atoms, 210 k-points, bands at 127 k-points, spin-polarised): 2.4 min on 16 vCPUs (AMD EPYC).", "Together these used 2.9 vCPU-hours."]}}